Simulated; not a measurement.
{"title": "H* + H* → H₂(g), at neighbouring atoms of two dimers in one row (Si–H and Si–H) on H-covered Si(001)-2×1, with one C atom in the nearest like top site that isn't bonded to the site", "sort": "recombinative desorption", "process": "epitaxy on Si from the vapour, or its doping, pretreatment or contamination", "equation": "H* + H* → H₂(g)", "surface": "H-covered Si(001)-2×1, with one C atom in the nearest like top site that isn't bonded to the site: rows of dimers, eight to a cell. Each dangling bond bears H. The site is neighbouring atoms of two dimers in one row (Si and Si), which each bear H. In the equation, * marks a group on the surface.", "series": [{"series": "recombinative desorption, as a guest atom changes (reaction: H* + H* → H₂(g); crystal: Si; face: (001)-2×1; cover of the other sites: H; at neighbouring atoms of two dimers in one row (Si–H and Si–H))", "what_changes": "a guest atom", "here": "with one C atom in the nearest like top site that isn't bonded to the site"}, {"series": "recombinative desorption, as the site changes (reaction: H* + H* → H₂(g); crystal: Si; face: (001)-2×1; cover of the other sites: H; a guest atom: with one C atom in the nearest like top site that isn't bonded to the site)", "what_changes": "the site", "here": "at neighbouring atoms of two dimers in one row (Si–H and Si–H)"}, {"series": "recombinative desorption, as the cover of the other sites changes (reaction: H* + H* → H₂(g); crystal: Si; face: (001)-2×1; a guest atom: with one C atom in the nearest like top site that isn't bonded to the site; at neighbouring atoms of two dimers in one row (Si–H and Si–H))", "what_changes": "the cover of the other sites", "here": "H"}, {"series": "recombinative desorption, as the reaction changes (crystal: Si; face: (001)-2×1; cover of the other sites: H; site: neighbouring atoms of two dimers in one row; a guest atom: with one C atom in the nearest like top site that isn't bonded to the site)", "what_changes": "the reaction", "here": "H* + H* → H₂(g), at neighbouring atoms of two dimers in one row (Si–H and Si–H)"}], "method": {"slab": "The slab has 7 atomic layers, and was built at the bulk's r²SCAN+rVV10 lattice constants. Its lowest two layers are held, as is the underside's ending of H. The top's reconstruction and cover were chosen, and weren't tested against others. For this record DFT relaxed all but the 64 held atoms of the slab's 160 (Si₁₁₁CH₄₈), in a periodic cell of 15.37 by 15.37 Å at 90° (2.36 nm²) that is 25 Å high.", "dft": "Plane-wave PAW DFT in our DFT code, with a cutoff of 510 eV (around which the plane waves fade out), the single k-point (0.25, 0.25), Gaussian smearing of 0.02 eV and a dipole correction. Each gas is one molecule in a box, at the same cutoff. Structures were converged on r²SCAN+rVV10's own forces, to 0.03 eV/Å unless a doubt says otherwise, by our optimiser, in which a learned potential only chooses the next point. Each energy is then a single point with a search for lower electronic states, magnetic ones included. The values in HSE06-D3(BJ), rev-vdW-DF2, RPBE and ωB97M-V are such single points on r²SCAN+rVV10's structures, and not those methods' own minima or saddles. RPBE has no dispersion term, so can put a state that dispersion binds, as it does a large adsorbed molecule, far too high.", "search": "Paths were searched with the potential PET-MAD (PET-MAD-S 1.6, learned from r²SCAN without spin), with D3(BJ) added. From 1 choice of reacting atoms it relaxed 95 poses with the bonds half made, tried to climb from 1 of them to saddles, and drove the bonds from 10 other starts, and found 11 paths, repeats included. One of the lowest paths was then tried in DFT. Each saddle has a negative curvature in DFT, and was followed down on both sides. A lower path, or another reaction altogether, may exist.", "zero_point_terms": "They are harmonic, from the vibrations of 11 atoms at and around the reacting bonds, with all the others held. Each is for r²SCAN+rVV10's own states, and needn't suit a method whose value is between others."}, "known_errors": ["This sort of step missed our check against measurements. Against 6 measured barriers to the desorption of H₂ from Si, Ge and diamond, and of HCl and HBr from Ge, with zero-point terms added and the lowest of our mechanisms for each, r²SCAN+rVV10 was off by 0.33 eV on average (15% of their mean size), and too high in 4. On the same structures the error was 0.34 eV (15%) in HSE06-D3(BJ), 0.43 eV (19%) in rev-vdW-DF2, 0.49 eV (21%) in RPBE. Of 8 differences over 0.3 eV between those cases, r²SCAN+rVV10 had the right sign in 8, and was off by 0.63 eV (39%) on average. Most of the references rest on desorption peaks with an assumed prefactor, and are uncertain by about 15%. The largest misses, on diamond, are each for one mechanism. ", "In 94 random steps of this kind, a second search with two to four times the tries found a path more than 0.1 eV lower, or one with no barrier, in 6, where barriers averaged 1.0 eV. Six slower ones hadn't ended, and neither search can find a mechanism that wasn't among its routes.", "On our structures, mostly of non-metals, VASP's single points repeated 133 of r²SCAN+rVV10's barriers to 0.008 eV on average (1% of their mean size), and 159 reaction energies to 0.012 eV (1%). A finer k-mesh moved such values by under 0.01 eV on average (under 1%), and by 0.17 eV at most.", "Energies are electronic ones, extrapolated to no smearing, with no zero-point, thermal or entropy terms and no spin–orbit coupling. They hold for this slab and coverage, and the slab's size wasn't varied for this case."], "reacting_bonds": {"site_and_mechanism": "the two groups join and leave", "bonds_to_form": ["H159–H160"], "bonds_to_break": ["Si11–H159", "Si15–H160"]}, "outcome": "One saddle was found on the path.", "values": [{"quantity": "barrier", "definition": "The energy of the saddle less that of the surface before the step.", "eV": {"r²SCAN+rVV10": 2.34, "HSE06-D3(BJ)": 2.33, "rev-vdW-DF2": 2.09, "RPBE": 2.14, "ωB97M-V": 2.89}, "agreement": "The slab's 4 methods with dispersion span 0.80 eV, or 34% of r²SCAN+rVV10's value.", "zero_point_term_to_add_eV": {"r²SCAN+rVV10": -0.1}}, {"quantity": "reverse barrier", "definition": "The energy of the saddle less that of the path's end.", "eV": {"r²SCAN+rVV10": 0.11, "HSE06-D3(BJ)": 0.11, "rev-vdW-DF2": -0.05, "RPBE": 0.05, "ωB97M-V": 0.26}, "agreement": "The slab's 4 methods with dispersion disagree on the sign, and span 0.31 eV, or 282% of r²SCAN+rVV10's value.", "zero_point_term_to_add_eV": {"r²SCAN+rVV10": 0.01}}, {"quantity": "largest rise", "definition": "Each method's own largest rise from one state to a later one, between the reactants and the products, among the states that it calculated. In r²SCAN+rVV10 it's from the surface before the step to the saddle.", "eV": {"r²SCAN+rVV10": 2.34, "HSE06-D3(BJ)": 2.33, "rev-vdW-DF2": 2.22, "RPBE": 2.14, "ωB97M-V": 2.89}, "agreement": "The slab's 4 methods with dispersion span 0.67 eV, or 29% of r²SCAN+rVV10's value.", "zero_point_term_to_add_eV": {"r²SCAN+rVV10": -0.1}}, {"quantity": "reaction energy", "definition": "The energy of the products apart less that of the surface before the step. It's negative where the step releases energy. The surface after is the lowest of 3 relaxed forms.", "eV": {"r²SCAN+rVV10": 2.28, "HSE06-D3(BJ)": 2.3, "rev-vdW-DF2": 2.22, "RPBE": 2.07, "ωB97M-V": 2.68}, "agreement": "The slab's 4 methods with dispersion agree on the sign, and span 0.46 eV, or 20% of r²SCAN+rVV10's value. RPBE, without dispersion, has the same sign as r²SCAN+rVV10.", "zero_point_term_to_add_eV": {"r²SCAN+rVV10": -0.16}}, {"quantity": "reaction energy before anything leaves", "definition": "The energy of the path's end less that of the surface before the step.", "eV": {"r²SCAN+rVV10": 2.23, "HSE06-D3(BJ)": 2.22, "rev-vdW-DF2": 2.13, "RPBE": 2.09, "ωB97M-V": 2.62}, "agreement": "The slab's 4 methods with dispersion agree on the sign, and span 0.49 eV, or 22% of r²SCAN+rVV10's value. RPBE, without dispersion, has the same sign as r²SCAN+rVV10.", "zero_point_term_to_add_eV": {"r²SCAN+rVV10": -0.11}}, {"quantity": "desorption energy of what leaves", "definition": "The energy of the products apart less that of the path's end. It includes the surface's relaxation afterwards, and no barrier to it was searched for.", "eV": {"r²SCAN+rVV10": 0.05, "HSE06-D3(BJ)": 0.08, "rev-vdW-DF2": 0.08, "RPBE": -0.02, "ωB97M-V": 0.06}, "agreement": "The slab's 4 methods with dispersion agree on the sign, and span 0.03 eV.", "zero_point_term_to_add_eV": {"r²SCAN+rVV10": -0.04}}], "rate_constants": {"about": "log₁₀ of rates in s⁻¹ over one saddle at one site, by harmonic transition-state theory. Each takes its method's energies, and r²SCAN+rVV10's quantum vibrations of the atoms that the zero-point terms cover, with those under 50 cm⁻¹ raised to that. The spread is that of the methods with dispersion. It isn't the whole error, since tunnelling, other paths, anharmonic motion and the other atoms' entropy are left out. None is given where a barrier is too low for the theory, or from a molecule that the method binds by under 3kT. They haven't been checked against measurements, and aren't rates of growth or etching.", "tables": [{"of": "From the surface before the step over the saddle.", "rates": [{"celsius": 400, "log10_per_second": {"r²SCAN+rVV10": -3.3, "HSE06-D3(BJ)": -3.2, "rev-vdW-DF2": -1.4, "RPBE": -1.8, "ωB97M-V": -7.3}, "spread_in_decades": 5.9}, {"celsius": 600, "log10_per_second": {"r²SCAN+rVV10": 0.7, "HSE06-D3(BJ)": 0.8, "rev-vdW-DF2": 2.2, "RPBE": 1.9, "ωB97M-V": -2.4}, "spread_in_decades": 4.6}, {"celsius": 800, "log10_per_second": {"r²SCAN+rVV10": 3.2, "HSE06-D3(BJ)": 3.2, "rev-vdW-DF2": 4.4, "RPBE": 4.1, "ωB97M-V": 0.6}, "spread_in_decades": 3.8}, {"celsius": 1000, "log10_per_second": {"r²SCAN+rVV10": 4.9, "HSE06-D3(BJ)": 4.9, "rev-vdW-DF2": 5.9, "RPBE": 5.7, "ωB97M-V": 2.7}, "spread_in_decades": 3.2}]}]}, "states": {"about": "All of these are r²SCAN+rVV10's, unless a key names another method. An atom's number is its place in the cell, and a bonded neighbour is any atom within about 1.3 times the sum of the covalent radii, which at a saddle can be a mere contact. Energies count from the surface before the step, with any arriving gas far away. An imaginary wavenumber is from DFT's curvature along a direction that the optimiser's model gave, so its size is a lower limit. Stiff vibrations are the harmonic ones above 1300 cm⁻¹, of the atoms around the reacting bonds alone. Bader's charges are left out where their basins were doubtful, and on a slab with covalent bonds between like atoms, where their signs can mislead. Löwdin's are on another scale, and are too positive by the electrons that their orbitals miss, as their mean shows. Atoms' moments are Hirshfeld's. A slab's gap and edges are those of the whole thin slab at its k-points, surface states and underside included, so they aren't the material's own. Those points omit Γ, so they can overstate even the slab's gap, and serve only to compare states. Where a molecule has no bound empty level, its LUMO is a state of its box. The dipole is the whole cell's, and is positive where its positive end is on top.", "in_order": [{"state": "the surface before the step", "is": "a minimum", "energy_eV": 0.0, "lengths_Å": {"H159–H160": 3.97, "Si11–H159": 1.49, "Si15–H160": 1.49}, "stiff_vibrations_per_cm": [2147, 2153, 2157, 2160], "bonded_neighbours_Å": {"Si11": "H159 1.49, Si27 2.40, Si12 2.41, Si23 2.41", "Si15": "H160 1.49, Si31 2.39, Si27 2.39, Si16 2.41", "H159": "Si11 1.49", "H160": "Si15 1.49"}, "loewdin_charges_e": {"Si11": 0.12, "Si15": 0.15, "H159": -0.05, "H160": -0.04, "mean of all atoms": 0.04}, "gap_eV": {"r²SCAN+rVV10": 1.91, "HSE06-D3(BJ)": 2.37}, "band_edges_from_the_vacuum_eV": {"r²SCAN+rVV10": {"highest_filled": -5.32, "lowest_empty": -3.41}, "HSE06-D3(BJ)": {"highest_filled": -5.57, "lowest_empty": -3.2}}, "dipole_e_Å": 0.26}, {"state": "the path's start", "is": "a minimum", "energy_eV": 0.0, "lengths_Å": {"H159–H160": 3.96, "Si11–H159": 1.49, "Si15–H160": 1.49}}, {"state": "the saddle", "is": "a saddle", "energy_eV": 2.34, "lengths_Å": {"H159–H160": 0.82, "Si11–H159": 2.22, "Si15–H160": 2.21}, "angles_deg": {"Si11–H159–H160": 133, "Si15–H160–H159": 132}, "imaginary_wavenumber_per_cm": 439, "stiff_vibrations_per_cm": [2154, 2157, 2740], "bonded_neighbours_Å": {"Si11": "Si27 2.36, Si12 2.40, Si23 2.44", "Si15": "Si27 2.36, Si16 2.41, Si31 2.42", "H159": "H160 0.82", "H160": "H159 0.82"}, "loewdin_charges_e": {"Si11": -0.01, "Si15": 0.02, "H159": 0.01, "H160": 0.01, "mean of all atoms": 0.04}, "moments_muB": {"cell": 0.0, "Si15": 0.19, "Si11": -0.19}, "gap_eV": {"r²SCAN+rVV10": 1.24, "HSE06-D3(BJ)": 1.6}, "dipole_e_Å": 0.22}, {"state": "the path's end", "is": "a minimum", "energy_eV": 2.23, "lengths_Å": {"H159–H160": 0.75, "Si11–H159": 3.04, "Si15–H160": 3.03}, "stiff_vibrations_per_cm": [2155, 2158, 4310], "bonded_neighbours_Å": {"Si11": "Si27 2.38, Si12 2.40, Si23 2.40", "Si15": "Si27 2.38, Si31 2.38, Si16 2.40", "H159": "H160 0.75", "H160": "H159 0.75"}, "loewdin_charges_e": {"Si11": -0.01, "Si15": 0.02, "H159": 0.03, "H160": 0.03, "mean of all atoms": 0.04}, "moments_muB": {"cell": 0.0, "Si15": 0.54, "Si11": -0.54}, "gap_eV": {"r²SCAN+rVV10": 1.24, "HSE06-D3(BJ)": 1.57}, "dipole_e_Å": 0.24}, {"state": "the surface after the step", "is": "a minimum", "stiff_vibrations_per_cm": [2155, 2158], "bonded_neighbours_Å": {"Si11": "Si27 2.38, Si12 2.40, Si23 2.40", "Si15": "Si27 2.38, Si31 2.38, Si16 2.40"}, "loewdin_charges_e": {"Si11": -0.01, "Si15": 0.02, "mean of all atoms": 0.04}, "moments_muB": {"cell": 0.0, "Si15": 0.58, "Si11": -0.58}, "gap_eV": {"r²SCAN+rVV10": 1.23, "HSE06-D3(BJ)": 1.56}, "band_edges_from_the_vacuum_eV": {"r²SCAN+rVV10": {"highest_filled": -5.09, "lowest_empty": -3.85}, "HSE06-D3(BJ)": {"highest_filled": -5.26, "lowest_empty": -3.7}}, "dipole_e_Å": 0.24}, {"state": "the leaving gas", "is": "a molecule of H₂", "lengths_Å": {"H159–H160": 0.74}, "stiff_vibrations_per_cm": [4431], "bonded_neighbours_Å": {"H159": "H160 0.74", "H160": "H159 0.74"}, "loewdin_charges_e": {"H159": 0.04, "H160": 0.04, "mean of all atoms": 0.04}, "homo_lumo_gap_eV": {"r²SCAN+rVV10": 10.91, "HSE06-D3(BJ)": 11.49}}]}, "structures": {"about": "Positions in Å of the reacting groups and the atoms that hold them, with the vacuum along +z. The slab is periodic in its plane, so two bonded atoms may be printed a cell apart. The minima and saddles are r²SCAN+rVV10's.", "the path's start": "Si11 8.39 7.54 14.97; Si12 10.80 7.66 14.98; Si15 8.39 11.53 14.99; Si16 10.80 11.53 14.99; Si23 7.89 5.53 13.74; Si27 7.79 9.55 13.79; Si31 7.79 13.51 13.79; H159 7.87 7.56 16.37; H160 7.87 11.53 16.39", "the saddle": "Si11 8.40 7.61 14.93; Si12 10.80 7.68 14.97; Si15 8.40 11.44 14.95; Si16 10.81 11.51 14.98; Si23 7.88 5.53 13.77; Si27 7.78 9.53 13.70; Si31 7.78 13.49 13.83; H159 8.17 9.11 16.54; H160 8.17 9.93 16.55", "the path's end": "Si11 8.41 7.52 14.90; Si12 10.80 7.66 14.98; Si15 8.40 11.54 14.93; Si16 10.80 11.53 14.99; Si23 7.88 5.51 13.72; Si27 7.76 9.54 13.81; Si31 7.78 13.52 13.78; H159 8.42 9.15 17.48; H160 8.42 9.90 17.47"}, "run_times": ["relaxations with the learned potential PET-MAD and D3(BJ) (160 atoms): 45 s on 8 vCPUs (AMD EPYC).", "search for the step's paths with the learned potential PET-MAD and D3(BJ) (160 atoms): 498 s on 16 vCPUs (AMD EPYC).", "r²SCAN+rVV10 relaxation in our DFT code, with the learned potential PET-MAD choosing the steps, 6 runs (158 to 160 atoms): 51 to 244 s each on 16 vCPUs (AMD EPYC).", "r²SCAN+rVV10 single point in our DFT code, with a search for lower electronic states, 10 runs (158 to 160 atoms): 116 to 339 s each on 16 vCPUs (AMD EPYC).", "r²SCAN+rVV10 search for saddles and their ends in our DFT code, with the learned potential PET-MAD choosing the steps (160 atoms): 872 s on 16 vCPUs (AMD EPYC).", "r²SCAN+rVV10 relaxation of a molecule in our DFT code, with the learned potential PET-MAD choosing the steps (2 atoms): 12 s on 8 vCPUs (AMD EPYC).", "r²SCAN+rVV10 single point of a molecule in our DFT code, with a search for lower electronic states (2 atoms): 19 s on 8 vCPUs (AMD EPYC).", "rev-vdW-DF2 single point of a molecule in our DFT code, with a search for lower electronic states (2 atoms): 14 s on 8 vCPUs (Intel Xeon).", "RPBE single point of a molecule in our DFT code, with a search for lower electronic states (2 atoms): 6 s on 8 vCPUs (AMD EPYC).", "HSE06-D3(BJ) single point of a molecule in our DFT code, with a search for lower electronic states (2 atoms): 34 s on 8 vCPUs (Intel Xeon).", "ωB97M-V single point of a molecule in our DFT code, with a search for lower electronic states (2 atoms): 24 s on 8 vCPUs (AMD EPYC).", "rev-vdW-DF2 single point in our DFT code, with a search for lower electronic states (160 atoms): 84 s on 16 vCPUs (AMD EPYC).", "RPBE single point in our DFT code, with a search for lower electronic states (160 atoms): 59 s on 16 vCPUs (AMD EPYC).", "HSE06-D3(BJ) single point in our DFT code, with a search for lower electronic states (160 atoms): 20 s on one H200.", "ωB97M-V single point in our DFT code, with a search for lower electronic states (160 atoms): 62 s on one H200.", "rev-vdW-DF2 single points on 3 structures in our DFT code, with a search for lower electronic states (160 atoms): 383 s on 16 vCPUs (AMD EPYC).", "RPBE single points on 3 structures in our DFT code, with a search for lower electronic states (160 atoms): 318 s on 16 vCPUs (AMD EPYC).", "HSE06-D3(BJ) single points on 3 structures in our DFT code, with a search for lower electronic states (160 atoms): 65 s on one H200.", "ωB97M-V single points on 3 structures in our DFT code, with a search for lower electronic states (160 atoms): 333 s on one H200.", "r²SCAN+rVV10 force constants by finite differences in our DFT code, 4 runs (158 to 160 atoms): 1,896 to 6,958 s each on 16 vCPUs (AMD EPYC, Intel Xeon).", "r²SCAN+rVV10 force constants by finite differences in our DFT code (2 atoms): 88 s on 8 vCPUs (Intel Xeon)."]}